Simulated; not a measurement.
{"film": "amorphous In–Ga oxide (In:Ga = 3:1)", "defect": "one H in an oxygen vacancy", "method": "Plane-wave PAW DFT in VASP 6.6.1, with the potentials In_d, Ga_d_GW, Zn, O and H, at 450 eV, in a periodic amorphous cell of about 72 metal atoms, made self-consistent at the one k-point (¼, ¼, ¼). Each run begins with a rough one in PBEsol, which in a charged cell gives a BRMIX warning, as it starts from neutral atoms. Every run is a single point at a structure that r²SCAN relaxed in our DFT code, in a cell that a learned potential had quenched. A defect's structure is a minimum from a search about one site. It needn't be the lowest there, nor its charge the stable one. The cell has one defect for about 100 O, and a uniform background cancels any charge. Its O are matched to the perfect film's by the least movement, which also names any vacant site, and a distance from the defect is from the nearest of that site and its H. r²SCAN and LAK are meta-GGAs, and HSE06 is a screened hybrid. A shift is a core electron's binding energy, as XPS sees it, less its element's mean in the perfect cell. An initial-state shift has no hole, and is that of the depth of r²SCAN's 1s level, for the metals too. A shift with the hole comes from the cost in total energy of taking an electron from one atom's O 1s, In 3d, Ga 2p or Zn 2p shell and out of the cell, while the valence electrons relax, without spin, and the atoms and the other core electrons are held. That cost less the 1s level's depth is set against its mean over eight O, or two atoms of that metal, drawn at random from the perfect cell, and the difference is added to the initial-state shift. A defect's cell is aligned with the perfect one on the levels of the half of the atoms that lie furthest from the defect. The atoms described are any hydroxyl's O, the nearest metal to any H on metal and, where electrons are trapped, the nearby metal or pair of metals whose spheres gain most s electrons in r²SCAN. Beside an H, those must also match the metals that hold the electrons in our DFT code. If that leaves no O or no metal, the most changed one is added, which is that within 4 Å whose 1s level the defect moves most, up or down. In, Ga and Zn count as bonded to O within 2.65, 2.35 and 2.5 Å, and to H within 2.45, 2.2 and 2.25, and H to O within 1.3.", "film's_making": "The film is modelled by 8 cubic, periodic and stoichiometric cells of 180 atoms, with no surface and no hydrogen of their own. A learned potential cooled each from a melt, at 10 K/ps from 1,900 to 700 K, at no pressure. r²SCAN relaxed the cells to zero pressure, though a cube keeps a shear stress of about 1 GPa, and aged them: it put a vacancy (neutral, and +2) or a proton at each O, or a hydride beside each metal atom, relaxed, undid that and relaxed again, and kept any form that was over 0.04 eV lower with no O–O or metal–metal bond. A wider search can still find lower ones. A sputtered or ALD film isn't made so, and its structure may differ.", "known_errors": "An initial-state shift can have the wrong sign beside a defect: in our first 450 or so defects, r²SCAN's hole added 0.4 to 1.0 eV at a hydroxyl, and took 0.3 to 1.0 eV from a metal with trapped electrons, 0.2 ± 0.1 from a hydride's metal and 0.1 ± 0.2 from an O beside a vacancy. Beside a charged defect that was alone, with no free carriers, the shifts would be roughly 0.2 eV higher for each positive charge and lower for each negative one, which can be 100% of them, and that isn't added. The few drawn atoms leave the zero of the shifts with a hole unsure by about 0.04 eV, or 8% of a shift of 0.5 eV. In five defects' cells, a cutoff of 600 eV or four k-points moved r²SCAN's shifts by at most 0.01 eV, or 2% of their mean size. Between gases, such shifts were within about 5% of those of PySCF with all electrons, though each metal had only two or three gases. No larger cell was tried, and no second code has repeated a film.", "lab_check": "Against hydroxyls' measured O 1s shifts in eight crystalline hydroxides and oxyhydroxides, r²SCAN's were 14% (0.16 eV) off on average, mostly too small, which passes our bar of 25%. LAK's and HSE06's were 12% off. In amorphous InGaZnO₄, ZnGa₂O₄ and ZnAl₂O₄, seven separations of O 1s from a metal's line, less the same in that metal's own oxide, were 92% (0.23 eV) off in r²SCAN, which misses that bar, though the sources themselves scatter by 0.1 to 0.3 eV. The shifts of metal–metal bonds in GaSe and InSe had the right sign and were 33% too small, but are too few for a test. No shift at a vacancy or a hydride was checked.", "series": "XPS shifts: single H atoms in oxygen vacancies in amorphous In–Ga oxide (In:Ga = 3:1)", "cell": {"name": "cell 1, site 148", "atoms_with_no_defect": "In54 Ga18 O108", "side_Å": 13.27, "film's_density_g/cm³": 6.51}, "charge": "+1", "hydrogen_is": "H on metal", "metals_about_the_vacant_site_in_the_perfect_film": "InGa2", "atoms_within_4_Å_of_the_defect_or_described_below,_by_their_numbers_in_this_cell,_xyz_in_Å": "the vacant site: -0.16 0.03 -0.63; H 179: 0.00 0.00 0.00; Ga 60: 1.75 -0.05 0.17; In 37: -0.69 1.22 1.22; O 142: -0.08 1.45 -2.55; O 97: 1.55 1.41 1.50; O 147: 1.74 -1.85 -0.59; Ga 63: -0.65 -0.17 -3.25; O 125: 0.32 -1.91 2.11; O 126: 2.60 0.83 -1.19; O 149: -2.24 2.08 -0.02; O 115: -1.53 -1.76 -2.63; Ga 58: 1.65 2.12 -2.34; O 108: -1.84 0.28 2.68; O 74: 0.95 -1.07 -3.51; In 19: 0.37 -3.32 0.38; O 77: 2.89 -0.88 1.53; O 75: -3.47 -0.31 0.21; O 111: -2.54 0.60 -3.13; In 16: -3.31 -0.99 -1.77; In 0: -2.56 2.40 -2.04; O 172: -1.71 -3.33 -0.18; O 104: -0.96 3.05 2.09; Ga 55: 1.93 -1.72 2.94; In 26: 1.98 -2.61 -2.57; O 162: 1.90 3.41 -0.95; In 39: -1.33 -1.57 3.41", "atoms": [{"line": "O 1s of atom 97", "is": "the most changed O within 4 Å", "neighbours_(and_how_many_O_each_metal_has)": "Ga at 1.98 Å (4 O), In at 2.18 Å (5 O), In at 2.27 Å (4 O), In at 2.53 Å (6 O)", "from_the_defect_Å": 2.58, "in_the_perfect_film": "Ga at 1.91 Å (5 O), In at 2.16 Å (5 O), In at 2.19 Å (5 O)", "moved_from_there_Å": 0.35, "initial-state_shift_in_r²SCAN_eV": 0.07, "of_which_the_change_from_the_perfect_film_eV": 0.32, "shift_with_the_hole_eV": {"r²SCAN": -0.18, "LAK": -0.17, "HSE06": -0.21}}, {"line": "Ga 2p of atom 60", "is": "the nearest metal to an H on metal", "neighbours": "O at 1.84, 1.95, 1.96 and 1.98 Å; H at 1.76 Å; nearest metal In at 2.95 Å", "from_the_defect_Å": 1.76, "in_the_perfect_film": "O at 1.87, 1.91, 1.93, 1.93 and 2.12 Å; nearest metal In at 2.97 Å", "moved_from_there_Å": 0.2, "initial-state_shift_in_r²SCAN_eV": 0.41, "of_which_the_change_from_the_perfect_film_eV": 0.49, "shift_with_the_hole_eV": {"r²SCAN": 0.27, "LAK": 0.26, "HSE06": 0.29}}], "other_atoms_within_4_Å": {"columns": "the atom (and its neighbours), its distance from the defect in Å, its initial-state shift in r²SCAN, and the change in that from the perfect film, in eV", "rows": ["In 37 (4 O and 1 H, was 5 O) 1.86 0.30 0.56", "O 142 (Ga2, was InGa2) 2.39 -0.50 0.15", "O 147 (In3Ga) 2.61 0.29 0.10", "Ga 63 (5 O) 2.67 -0.10 0.22", "O 125 (In2Ga) 2.86 0.45 -0.05", "O 126 (Ga3) 2.94 0.03 -0.01", "O 149 (In4) 2.98 0.10 0.19", "O 115 (InGa2) 3.01 -0.08 0.22", "Ga 58 (5 O) 3.26 -0.22 -0.01", "O 108 (In3) 3.26 -0.04 0.16", "O 74 (In2Ga) 3.28 -0.28 0.03", "In 19 (6 O) 3.36 0.49 -0.07", "O 77 (In2Ga2) 3.39 0.81 0.15", "O 75 (In2Ga) 3.43 -0.22 0.03", "O 111 (In3Ga) 3.50 0.24 -0.01", "In 16 (5 O) 3.50 0.01 0.03", "In 0 (5 O) 3.66 0.13 0.32", "O 172 (In2Ga) 3.73 -0.13 0.03", "O 104 (In2Ga) 3.82 -0.63 0.26", "Ga 55 (4 O) 3.91 0.51 -0.06", "In 26 (6 O) 3.92 0.34 0.14", "O 162 (In2Ga) 3.98 -0.34 -0.03", "In 39 (5 O) 3.98 0.06 0.04"]}, "initial-state_shifts_in_r²SCAN_of_the_cell's_107_O": {"mean_change_from_the_perfect_film_of_the_15_within_4_Å_eV": 0.1, "greatest_eV": {"here": 1.02, "at_the_same_sites_in_the_perfect_film": 1.24}, "number_over_+0.8_eV": {"here": 6, "at_the_same_sites_in_the_perfect_film": 3}}, "rough_addition_to_the_shifts_beside_the_defect_if_it_were_alone,_with_no_background_or_free_carriers,_as_a_point_charge_in_the_film's_calculated_static_permittivity_eV": 0.17, "mean_seconds_for_one_hole_on_16_vCPUs,_with_the_last_two_starting_from_r²SCAN's_orbitals": {"the start in PBEsol": 224, "r²SCAN": 364, "LAK": 489, "HSE06": 2178}, "run_times": ["r²SCAN ground state, with core levels and field gradients, in VASP, 2 runs (180 atoms): 564 to 640 s each on 16 vCPUs (AMD EPYC, Intel Xeon).", "single points with a core hole in r²SCAN, then LAK, then HSE06, in VASP, 2 runs (180 atoms): 2,694 to 3,818 s each on 16 vCPUs (AMD EPYC, Intel Xeon).", "LAK ground state, with core levels and field gradients, in VASP (180 atoms): 832 s on 16 vCPUs (Intel Xeon).", "HSE06 ground state, with core levels and field gradients, in VASP (180 atoms): 1,787 s on 16 vCPUs (Intel Xeon)."]}